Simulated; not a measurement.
{"material": "Hg₀.₃₁₂₅Mg₀.₆₈₇₅Se/InAs₀.₆₂₅P₀.₃₇₅ on InP(110)", "family": "junctions between semiconductors of different families", "design": {"substrate": "InP", "face": "110", "first": "Hg0.3125Mg0.6875Se", "second": "InAs0.625P0.375"}, "junction": "Hg₀.₃₁₂₅Mg₀.₆₈₇₅Se/InAs₀.₆₂₅P₀.₃₇₅ on InP(110)", "substrate": "InP", "face": "110", "method": "VASP. Each layer is strained to the substrate's lattice and relaxed in r²SCAN+rVV10. Its band edges are HSE06's, plus the shift that spin–orbit coupling gives the valence edge in r²SCAN. A superlattice of the two, relaxed in r²SCAN, lines them up. An alloy's conduction edge is the centre of its lowest unfolded valley. Its valence edge comes from the centre of its cell's three top levels, split again by the standard three-band formula, with its parents' calculated splitting under this strain and the cell's own strength of spin–orbit coupling.", "check_against_measurements": {"summary": "Against 14 measured junctions between families, the barrier for holes missed by 0.38 eV on average and by up to 0.75. Ten have germanium or its tin alloy as one side, six of them from one laboratory, and all ten steps came out too large in size. Only two join a III–V to a II–VI, and both came out about 0.2 eV too small. The other two, with silicon and copper chloride, came out 0.6 eV too small, and silicon-rich layers were left out of these rules after that was seen. Ten were measured on (001), where the offset depends on the interface's make-up, and all were calculated on (110). Barriers for electrons missed by 0.34 on average, their changes were no better than predicting none, and the gaps weren't scored.", "properties": {"barrier for holes": {"bar": "missed, with values 0.38 eV off on average against a bar of 0.34, though its error in a change is 0.17 where predicting no change has 0.49", "least_change_taken_as_resolved": "0.65 eV"}}, "failed": {"barrier for electrons": "an error in a change of 0.34 eV, against a bar of 0.17 and 0.33 for predicting no change"}}, "limits": "The atoms are at rest and the interfaces abrupt. Each layer is taken as coherent and uniform, whether or not it could be grown so. This method's gaps are mostly too small, by up to about 0.3 eV in cubic III–V compounds, 0.5 in cubic II–VI ones and 0.9 in ZnO, so it can close a narrow gap that is really open. Real interfaces between families mix and dope each other, which is left out. Against the centre of the top levels in cells of 256 atoms, in r²SCAN without spin–orbit coupling, an alloy's valence edge was mostly within 0.04 eV, but up to 0.12 too low in alloys of very unlike anions, whose highest, partly localised level lay up to 0.18 above it. The small cell also mixes the valleys, so the conduction edge can lie 0.3 eV above the cell's lowest level, and is then uncertain by about 0.1.", "definition": "A barrier is the step in energy that a carrier meets in passing from the first layer into the second, as the mean of the superlattice's two interfaces. For electrons it is the second layer's conduction edge less the first's, and for holes the first layer's valence edge less the second's.", "barriers_eV": {"HSE06": {"electrons": -0.172, "holes": -1.018}, "HSE06 with spin–orbit coupling": {"electrons": -0.172, "holes": -0.999}}, "alignment_as_calculated": "of type I, with both carriers in the second layer, though its smaller barrier is near enough to zero for the method's error to change the type", "first_layer": {"material": "Hg0.3125Mg0.6875Se", "cell": "one special quasirandom structure of 32 atoms", "unstrained_a_by_Vegards_law_A": 6.005, "mean_strain_in_plane_percent": -2.0, "strain_along_growth_axis_percent": 1.97, "mean_tensile_stress_in_plane_GPa": -1.4, "mean_bond_lengths_A": {"Hg–Se": 2.653, "Mg–Se": 2.554}, "band_gap_eV": {"HSE06": 1.976, "HSE06 with spin–orbit coupling": 1.898}, "HSE06_valleys_above_conduction_edge_eV": {"Γ": [0.0], "L": [1.75, 1.55, 1.21, 1.25], "X": [1.82, 1.81, 1.72], "Δ": [1.96, 1.95, 1.84]}, "splitting_of_top_two_valence_bands_from_its_parents_under_this_strain_eV": 0.097, "small_cells_own_highest_level_above_the_valence_edge_eV": 0.033, "structure_before_relaxing": {"cell_A": [[8.323, 0.0, 0.0], [0.0, 11.77, 0.0], [0.0, 0.0, 8.596]], "symbols": ["Hg", "Se", "Mg", "Se", "Hg", "Se", "Hg", "Se", "Mg", "Se", "Hg", "Se", "Mg", "Se", "Mg", "Se", "Hg", "Se", "Mg", "Se", "Mg", "Se", "Mg", "Se", "Mg", "Se", "Mg", "Se", "Mg", "Se", "Mg", "Se"], "positions_A": [[0.0, 0.0, 1.074], [0.0, 1.471, 3.223], [2.081, 2.942, 3.223], [2.081, 4.414, 1.074], [0.0, 0.0, 5.372], [0.0, 1.471, 7.521], [2.081, 2.942, 7.521], [2.081, 4.414, 5.372], [0.0, 5.885, 1.074], [0.0, 7.356, 3.223], [2.081, 8.828, 3.223], [2.081, 10.299, 1.074], [0.0, 5.885, 5.372], [0.0, 7.356, 7.521], [2.081, 8.828, 7.521], [2.081, 10.299, 5.372], [4.161, 0.0, 1.074], [4.161, 1.471, 3.223], [6.242, 2.942, 3.223], [6.242, 4.414, 1.074], [4.161, 0.0, 5.372], [4.161, 1.471, 7.521], [6.242, 2.942, 7.521], [6.242, 4.414, 5.372], [4.161, 5.885, 1.074], [4.161, 7.356, 3.223], [6.242, 8.828, 3.223], [6.242, 10.299, 1.074], [4.161, 5.885, 5.372], [4.161, 7.356, 7.521], [6.242, 8.828, 7.521], [6.242, 10.299, 5.372]]}, "structure_after_relaxing": {"cell_A": [[8.323, 0.0, 0.0], [0.0, 11.77, 0.0], [0.0, 0.0, 8.659]], "symbols": ["Hg", "Se", "Mg", "Se", "Hg", "Se", "Hg", "Se", "Mg", "Se", "Hg", "Se", "Mg", "Se", "Mg", "Se", "Hg", "Se", "Mg", "Se", "Mg", "Se", "Mg", "Se", "Mg", "Se", "Mg", "Se", "Mg", "Se", "Mg", "Se"], "positions_A": [[-0.018, 0.032, 1.083], [-0.003, 1.553, 3.246], [2.096, 2.988, 3.235], [2.083, 4.467, 1.152], [-0.045, 0.006, 5.402], [-0.055, 1.533, 7.57], [2.112, 3.054, 7.553], [2.082, 4.484, 5.311], [-0.017, 5.907, 1.092], [-0.08, 7.267, 3.262], [2.094, 8.793, 3.27], [2.089, 10.206, 1.025], [-0.019, 5.907, 5.428], [-0.006, 7.299, 7.582], [2.079, 8.771, 7.563], [2.132, 10.263, 5.485], [4.183, 0.06, 1.096], [4.169, 1.508, 3.321], [6.233, 3.01, 3.237], [6.237, 4.401, 1.08], [4.162, 0.027, 5.411], [4.243, 1.477, 7.512], [6.236, 3.052, 7.569], [6.244, 4.402, 5.402], [4.174, 5.909, 1.087], [4.258, 7.251, 3.256], [6.243, 8.836, 3.258], [6.238, 10.14, 1.074], [4.183, 5.906, 5.427], [4.161, 7.291, 7.582], [6.238, 8.788, 7.562], [6.146, 10.193, 5.417]]}}, "second_layer": {"material": "InAs0.625P0.375", "cell": "one special quasirandom structure of 32 atoms", "unstrained_a_by_Vegards_law_A": 6.011, "mean_strain_in_plane_percent": -2.1, "strain_along_growth_axis_percent": 1.59, "mean_tensile_stress_in_plane_GPa": -2.6, "mean_bond_lengths_A": {"In–As": 2.605, "In–P": 2.542}, "band_gap_eV": {"HSE06": 0.785, "HSE06 with spin–orbit coupling": 0.726}, "HSE06_valleys_above_conduction_edge_eV": {"Γ": [0.0], "L": [1.15, 1.15, 0.8, 0.8], "X": [1.3, 1.3, 1.07], "Δ": [1.37, 1.37, 1.15]}, "splitting_of_top_two_valence_bands_from_its_parents_under_this_strain_eV": 0.113, "small_cells_own_highest_level_above_the_valence_edge_eV": -0.002, "structure_before_relaxing": {"cell_A": [[8.323, 0.0, 0.0], [0.0, 11.77, 0.0], [0.0, 0.0, 8.61]], "symbols": ["In", "As", "In", "As", "In", "As", "In", "As", "In", "As", "In", "As", "In", "As", "In", "P", "In", "As", "In", "As", "In", "As", "In", "P", "In", "P", "In", "P", "In", "P", "In", "P"], "positions_A": [[0.0, 0.0, 1.076], [0.0, 1.471, 3.229], [2.081, 2.942, 3.229], [2.081, 4.414, 1.076], [0.0, 0.0, 5.381], [0.0, 1.471, 7.533], [2.081, 2.942, 7.533], [2.081, 4.414, 5.381], [0.0, 5.885, 1.076], [0.0, 7.356, 3.229], [2.081, 8.828, 3.229], [2.081, 10.299, 1.076], [0.0, 5.885, 5.381], [0.0, 7.356, 7.533], [2.081, 8.828, 7.533], [2.081, 10.299, 5.381], [4.161, 0.0, 1.076], [4.161, 1.471, 3.229], [6.242, 2.942, 3.229], [6.242, 4.414, 1.076], [4.161, 0.0, 5.381], [4.161, 1.471, 7.533], [6.242, 2.942, 7.533], [6.242, 4.414, 5.381], [4.161, 5.885, 1.076], [4.161, 7.356, 3.229], [6.242, 8.828, 3.229], [6.242, 10.299, 1.076], [4.161, 5.885, 5.381], [4.161, 7.356, 7.533], [6.242, 8.828, 7.533], [6.242, 10.299, 5.381]]}, "structure_after_relaxing": {"cell_A": [[8.323, 0.0, 0.0], [0.0, 11.77, 0.0], [0.0, 0.0, 8.636]], "symbols": ["In", "As", "In", "As", "In", "As", "In", "As", "In", "As", "In", "As", "In", "As", "In", "P", "In", "As", "In", "As", "In", "As", "In", "P", "In", "P", "In", "P", "In", "P", "In", "P"], "positions_A": [[-0.049, -0.03, 1.079], [-0.017, 1.426, 3.254], [2.085, 2.951, 3.24], [2.103, 4.42, 1.08], [-0.003, -0.077, 5.397], [-0.017, 1.425, 7.541], [2.085, 2.951, 7.555], [2.1, 4.423, 5.397], [-0.002, 5.929, 1.079], [-0.014, 7.365, 3.253], [2.126, 8.836, 3.288], [2.091, 10.252, 1.08], [-0.046, 5.883, 5.397], [-0.014, 7.365, 7.541], [2.126, 8.836, 7.507], [2.093, 10.258, 5.397], [4.207, -0.009, 1.079], [4.177, 1.426, 3.253], [6.236, 2.999, 3.29], [6.222, 4.412, 1.08], [4.164, -0.056, 5.397], [4.177, 1.426, 7.541], [6.236, 2.999, 7.505], [6.221, 4.424, 5.397], [4.166, 6.005, 1.079], [4.178, 7.359, 3.253], [6.199, 8.882, 3.24], [6.228, 10.25, 1.08], [4.207, 5.959, 5.397], [4.178, 7.359, 7.542], [6.199, 8.882, 7.555], [6.23, 10.252, 5.397]]}}, "superlattice_before_relaxing": {"cell_A": [[8.323, 0.0, 0.0], [0.0, 11.77, 0.0], [0.0, 0.0, 34.59]], "symbols": ["Hg", "Se", "Mg", "Se", "Hg", "Se", "Hg", "Se", "Mg", "Se", "Hg", "Se", "Mg", "Se", "Mg", "Se", "Hg", "Se", "Mg", "Se", "Mg", "Se", "Mg", "Se", "Mg", "Se", "Mg", "Se", "Mg", "Se", "Mg", "Se", "Hg", "Se", "Mg", "Se", "Hg", "Se", "Hg", "Se", "Mg", "Se", "Hg", "Se", "Mg", "Se", "Mg", "Se", "Hg", "Se", "Mg", "Se", "Mg", "Se", "Mg", "Se", "Mg", "Se", "Mg", "Se", "Mg", "Se", "Mg", "Se", "In", "As", "In", "As", "In", "As", "In", "As", "In", "As", "In", "As", "In", "As", "In", "P", "In", "As", "In", "As", "In", "As", "In", "P", "In", "P", "In", "P", "In", "P", "In", "P", "In", "As", "In", "As", "In", "As", "In", "As", "In", "As", "In", "As", "In", "As", "In", "P", "In", "As", "In", "As", "In", "As", "In", "P", "In", "P", "In", "P", "In", "P", "In", "P"], "positions_A": [[8.305, 0.032, 1.083], [8.319, 1.553, 3.246], [2.096, 2.988, 3.235], [2.083, 4.467, 1.152], [8.278, 0.006, 5.402], [8.268, 1.533, 7.57], [2.112, 3.054, 7.553], [2.082, 4.484, 5.311], [8.305, 5.907, 1.092], [8.242, 7.267, 3.262], [2.094, 8.793, 3.27], [2.089, 10.206, 1.025], [8.304, 5.907, 5.428], [8.317, 7.299, 7.582], [2.079, 8.771, 7.563], [2.132, 10.263, 5.485], [4.183, 0.06, 1.096], [4.169, 1.508, 3.321], [6.233, 3.01, 3.237], [6.237, 4.401, 1.08], [4.162, 0.027, 5.411], [4.243, 1.477, 7.512], [6.236, 3.052, 7.569], [6.244, 4.402, 5.402], [4.174, 5.909, 1.087], [4.258, 7.251, 3.256], [6.243, 8.836, 3.258], [6.238, 10.14, 1.074], [4.183, 5.906, 5.427], [4.161, 7.291, 7.582], [6.238, 8.788, 7.562], [6.146, 10.193, 5.417], [8.305, 0.032, 9.742], [8.319, 1.553, 11.905], [2.096, 2.988, 11.894], [2.083, 4.467, 9.811], [8.278, 0.006, 14.062], [8.268, 1.533, 16.229], [2.112, 3.054, 16.212], [2.082, 4.484, 13.971], [8.305, 5.907, 9.751], [8.242, 7.267, 11.921], [2.094, 8.793, 11.93], [2.089, 10.206, 9.685], [8.304, 5.907, 14.088], [8.317, 7.299, 16.242], [2.079, 8.771, 16.223], [2.132, 10.263, 14.145], [4.183, 0.06, 9.755], [4.169, 1.508, 11.981], [6.233, 3.01, 11.896], [6.237, 4.401, 9.739], [4.162, 0.027, 14.07], [4.243, 1.477, 16.172], [6.236, 3.052, 16.228], [6.244, 4.402, 14.061], [4.174, 5.909, 9.746], [4.258, 7.251, 11.916], [6.243, 8.836, 11.918], [6.238, 10.14, 9.733], [4.183, 5.906, 14.086], [4.161, 7.291, 16.241], [6.238, 8.788, 16.221], [6.146, 10.193, 14.077], [8.273, 11.74, 18.398], [8.305, 1.426, 20.573], [2.085, 2.951, 20.559], [2.103, 4.42, 18.398], [8.32, 11.693, 22.716], [8.305, 1.425, 24.86], [2.085, 2.951, 24.874], [2.1, 4.423, 22.716], [8.32, 5.929, 18.398], [8.309, 7.365, 20.572], [2.126, 8.836, 20.607], [2.091, 10.252, 18.398], [8.276, 5.883, 22.716], [8.309, 7.365, 24.86], [2.126, 8.836, 24.826], [2.093, 10.258, 22.716], [4.207, 11.761, 18.398], [4.177, 1.426, 20.572], [6.236, 2.999, 20.609], [6.222, 4.412, 18.398], [4.164, 11.714, 22.716], [4.177, 1.426, 24.86], [6.236, 2.999, 24.824], [6.221, 4.424, 22.716], [4.166, 6.005, 18.398], [4.178, 7.359, 20.571], [6.199, 8.882, 20.559], [6.228, 10.25, 18.398], [4.207, 5.959, 22.716], [4.178, 7.359, 24.861], [6.199, 8.882, 24.874], [6.23, 10.252, 22.716], [8.273, 11.74, 27.034], [8.305, 1.426, 29.208], [2.085, 2.951, 29.194], [2.103, 4.42, 27.034], [8.32, 11.693, 31.352], [8.305, 1.425, 33.496], [2.085, 2.951, 33.51], [2.1, 4.423, 31.352], [8.32, 5.929, 27.034], [8.309, 7.365, 29.208], [2.126, 8.836, 29.243], [2.091, 10.252, 27.034], [8.276, 5.883, 31.352], [8.309, 7.365, 33.496], [2.126, 8.836, 33.462], [2.093, 10.258, 31.352], [4.207, 11.761, 27.034], [4.177, 1.426, 29.208], [6.236, 2.999, 29.244], [6.222, 4.412, 27.034], [4.164, 11.714, 31.352], [4.177, 1.426, 33.496], [6.236, 2.999, 33.46], [6.221, 4.424, 31.352], [4.166, 6.005, 27.034], [4.178, 7.359, 29.207], [6.199, 8.882, 29.195], [6.228, 10.25, 27.034], [4.207, 5.959, 31.352], [4.178, 7.359, 33.497], [6.199, 8.882, 33.509], [6.23, 10.252, 31.352]]}, "superlattice_after_relaxing": {"cell_A": [[8.323, 0.0, 0.0], [0.0, 11.77, 0.0], [0.0, 0.0, 34.59]], "symbols": ["Hg", "Se", "Mg", "Se", "Hg", "Se", "Hg", "Se", "Mg", "Se", "Hg", "Se", "Mg", "Se", "Mg", "Se", "Hg", "Se", "Mg", "Se", "Mg", "Se", "Mg", "Se", "Mg", "Se", "Mg", "Se", "Mg", "Se", "Mg", "Se", "Hg", "Se", "Mg", "Se", "Hg", "Se", "Hg", "Se", "Mg", "Se", "Hg", "Se", "Mg", "Se", "Mg", "Se", "Hg", "Se", "Mg", "Se", "Mg", "Se", "Mg", "Se", "Mg", "Se", "Mg", "Se", "Mg", "Se", "Mg", "Se", "In", "As", "In", "As", "In", "As", "In", "As", "In", "As", "In", "As", "In", "As", "In", "P", "In", "As", "In", "As", "In", "As", "In", "P", "In", "P", "In", "P", "In", "P", "In", "P", "In", "As", "In", "As", "In", "As", "In", "As", "In", "As", "In", "As", "In", "As", "In", "P", "In", "As", "In", "As", "In", "As", "In", "P", "In", "P", "In", "P", "In", "P", "In", "P"], "positions_A": [[8.293, 0.109, 0.945], [8.314, 1.485, 3.252], [2.098, 2.894, 3.27], [2.102, 4.383, 1.141], [8.279, -0.064, 5.404], [8.268, 1.454, 7.582], [2.112, 2.984, 7.555], [2.083, 4.426, 5.316], [8.315, 5.839, 1.155], [8.239, 7.186, 3.31], [2.102, 8.7, 3.267], [2.089, 10.218, 1.087], [8.296, 5.824, 5.466], [8.31, 7.233, 7.597], [2.077, 8.689, 7.567], [2.125, 10.172, 5.488], [4.186, 0.142, 1.031], [4.163, 1.433, 3.383], [6.219, 2.915, 3.284], [6.222, 4.36, 1.115], [4.161, -0.083, 5.428], [4.232, 1.385, 7.515], [6.224, 2.949, 7.579], [6.241, 4.327, 5.427], [4.171, 5.911, 1.019], [4.264, 7.157, 3.244], [6.242, 8.749, 3.26], [6.231, 10.161, 1.136], [4.191, 5.834, 5.432], [4.163, 7.222, 7.582], [6.234, 8.72, 7.569], [6.152, 10.105, 5.418], [8.3, -0.044, 9.762], [8.312, 1.495, 11.919], [2.097, 2.912, 11.894], [2.087, 4.398, 9.815], [8.286, -0.055, 14.076], [8.308, 1.448, 16.278], [2.14, 3.11, 16.368], [2.088, 4.373, 13.991], [8.299, 5.82, 9.735], [8.235, 7.161, 11.916], [2.096, 8.673, 11.897], [2.083, 10.124, 9.681], [8.309, 5.788, 14.064], [8.296, 7.312, 16.15], [2.079, 8.756, 16.203], [2.129, 10.182, 14.092], [4.182, -0.026, 9.758], [4.167, 1.442, 11.973], [6.221, 2.941, 11.888], [6.235, 4.318, 9.731], [4.155, -0.069, 14.025], [4.202, 1.359, 16.153], [6.222, 2.898, 16.185], [6.241, 4.306, 14.064], [4.184, 5.832, 9.734], [4.268, 7.147, 11.928], [6.248, 8.737, 11.92], [6.238, 10.054, 9.747], [4.181, 5.801, 14.098], [4.178, 7.3, 16.213], [6.233, 8.839, 16.256], [6.151, 10.132, 14.05], [8.283, 11.714, 18.458], [8.294, 1.494, 20.565], [2.083, 2.995, 20.571], [2.092, 4.534, 18.466], [8.325, 11.776, 22.716], [8.31, 1.516, 24.852], [2.088, 3.04, 24.881], [2.104, 4.495, 22.716], [8.255, 5.948, 18.445], [8.304, 7.46, 20.563], [2.123, 8.944, 20.574], [2.083, 10.236, 18.312], [8.279, 5.958, 22.7], [8.312, 7.435, 24.855], [2.126, 8.915, 24.822], [2.094, 10.336, 22.71], [4.201, 11.72, 18.404], [4.19, 1.491, 20.518], [6.239, 3.094, 20.581], [6.217, 4.381, 18.311], [4.163, 11.801, 22.687], [4.176, 1.509, 24.842], [6.236, 3.082, 24.817], [6.221, 4.498, 22.706], [4.222, 5.995, 18.553], [4.188, 7.473, 20.614], [6.208, 9.0, 20.556], [6.239, 10.247, 18.345], [4.209, 6.038, 22.73], [4.18, 7.44, 24.868], [6.205, 8.958, 24.872], [6.232, 10.343, 22.727], [8.274, 11.826, 27.016], [8.303, 1.496, 29.197], [2.088, 3.014, 29.198], [2.106, 4.499, 27.047], [8.324, 11.758, 31.337], [8.313, 1.54, 33.436], [2.088, 3.039, 33.438], [2.099, 4.54, 31.319], [8.321, 6.008, 27.043], [8.308, 7.456, 29.213], [2.124, 8.93, 29.244], [2.091, 10.339, 27.029], [8.281, 6.013, 31.39], [8.319, 7.319, 33.632], [2.113, 8.8, 33.435], [2.091, 10.318, 31.385], [4.208, 11.846, 27.02], [4.182, 1.488, 29.216], [6.236, 3.077, 29.246], [6.222, 4.489, 27.034], [4.162, 11.778, 31.371], [4.171, 1.529, 33.489], [6.235, 3.067, 33.378], [6.224, 4.545, 31.326], [4.168, 6.087, 27.038], [4.18, 7.461, 29.192], [6.204, 8.979, 29.191], [6.231, 10.337, 27.027], [4.203, 6.079, 31.34], [4.169, 7.346, 33.533], [6.213, 8.811, 33.438], [6.234, 10.319, 31.375]]}, "run_times": ["r²SCAN+rVV10 relaxation of a strained layer in VASP, 2 runs (32 atoms): 1,427 to 2,764 s each on 16 vCPUs (AMD EPYC, Intel Xeon).", "r²SCAN and HSE06 levels of a strained layer in VASP, 2 runs (32 atoms): 1,441 to 2,398 s each on 16 vCPUs (AMD EPYC, Intel Xeon).", "r²SCAN levels of a strained layer, without and with spin–orbit coupling, in VASP, 2 runs (32 atoms): 827 to 2,872 s each on 16 vCPUs (AMD EPYC, Intel Xeon).", "r²SCAN relaxation of the superlattice in VASP (128 atoms): 3,777 s on 60 vCPUs (AMD EPYC)."]}